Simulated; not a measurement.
{"formula": "ZnAl2O4", "space_group": "Fd-3m", "property": "the elastic constants, and the bulk, shear and Young's moduli", "method": {"name": "small strains, starting from the crystal as relaxed in LDA", "program": "our DFT code", "run_in": "LDA", "as_run": ["Our DFT code strained the relaxed crystal, in LDA."], "in_general": "The cell is strained slightly along each independent direction, its atoms are relaxed, and the elastic constants are read from the stresses, in the ground state's own method and magnetic order. The moduli are Hill's means for a dense polycrystal at 0 K. They say how a perfect crystal gives at first, and nothing of when it yields or breaks. Our DFT code, VASP or ABINIT gives the forces and stresses, and our own scripts fit the constants to them. Outside our DFT code they also relax the atoms, and they correct VASP's stress for its cutoff."}, "notes": ["Our DFT code strained the relaxed crystal, in LDA."], "values": {"bulk_modulus_in_GPa": 218, "shear_modulus_in_GPa": 111, "Young's_modulus_in_GPa": 284}, "structure": {"origin_choice": 2, "cell": {"a": 8.006}, "sites": [["Zn", "8a", 0.125, 0.125, 0.125], ["Al", "16d", 0.5, 0.5, 0.5], ["O", "32e", 0.2637, 0.2637, 0.2637]], "relaxed_in": "LDA", "starting_structure": "a measured one from the Crystallography Open Database"}, "notes_on_the_results": {"notes": ["Elastic constants in GPa (atoms relaxed under strains of about 1%): C₁₁ = 314, C₁₂ = 170, C₄₄ = 147.", "A polycrystal, by Hill's mean: bulk modulus 218 GPa, shear modulus 111 GPa, Young's modulus 284 GPa, Poisson's ratio 0.28."]}, "run_times": {"this_calculation": ["Our DFT code, LDA relaxation in a fixed cell for the elastic constants, 3 runs (14 atoms, 5×5×5 k-mesh): from 4 s (2 steps) to 22 s (5 steps) on 4 vCPUs (AMD EPYC), summing to 39 s."]}}